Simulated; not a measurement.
{"formula": "BaMgSb2", "space_group": "P4/nmm", "property": "orbital make-up of the electronic states", "method": {"name": "r²SCAN+rVV10, with Löwdin's projections of the states", "program": "our DFT code", "known_error": "In our tests on 61 crystals, our DFT code and VASP agreed within 0.05 eV on a centre and 1 point on a share nine times in ten, but another choice of orbitals often changes a share by 10 to 60% of itself, and typically moves a centre by 0.1 eV, or by 0.3 for an early metal's d and 0.7 for a metal's p."}, "notes": ["Our DFT code projects the states on free atoms' orbitals, made orthogonal by Löwdin's method, and our own script averages over energy, so counts and shares are approximate.", "A shell's centre is the mean energy of the middle 80% of its filled states, over all its element's atoms, and its marks are the means around their 10% and 90% points. Its count includes its share of the bonds, so a formally empty shell has one too.", "Energies are from the Fermi level, and states are counted down to −17 eV. A shell may have gaps between its marks, so its centre is a mean and needn't be a level. Weight in a distant band can pull a mark far out, and the centre too.", "Densities of states are of both spins, and are converged to about 5%, except beside narrow peaks and in dips. Those at the Fermi level are averaged over about 0.1 eV, so beside a steep edge they take in its tail.", "The rest of the states lies in shells that aren't named, such as most elements' outer s, or in no orbital, as between the atoms. Most metals' empty p shells aren't projected on, so their neighbours' counts and shares take in part of that weight.", "The empty d shell of Ba is projected on for the shares, and not for the counts.", "The d shell of Ba is wide enough to take in part of the neighbours' states, so its weight at the Fermi level can be too high.", "These states are calculated without spin–orbit coupling, which would split Ba 5p and Sb 5p."], "caution": "The crystal's structure or ground state is in some doubt; see the notes after the results.", "structure": {"origin_choice": 2, "cell": {"a": 4.537, "c": 12.456}, "sites": [["Ba", "2c", 0.25, 0.25, 0.2772], ["Mg", "2a", 0.75, 0.25, 0], ["Sb", "2b", 0.75, 0.25, 0.5], ["Sb", "2c", 0.25, 0.25, 0.8592]], "relaxed_in": "r²SCAN+rVV10", "starting_structure": "a calculated one from the Alexandria database"}, "values": {"filled_shells": {"Ba 5p": {"electrons_per_atom": 6.0, "centre_eV": -13.6, "lower_mark_eV": -13.7, "upper_mark_eV": -13.2}, "Sb 5s": {"electrons_per_atom": 1.8, "centre_eV": -8.93, "lower_mark_eV": -10.0, "upper_mark_eV": -5.7}, "Sb 5p": {"electrons_per_atom": 4.3, "centre_eV": -2.13, "lower_mark_eV": -4.5, "upper_mark_eV": -0.8}}, "states_at_the_fermi_level_per_eV_per_atom": 0.13, "mean_states_per_eV_per_atom_in_ranges_from_the_fermi_level": {"−1.5 to 0 eV": 0.56, "−0.3 to 0 eV": 0.26, "0 to 0.3 eV": 0.054, "0 to 1.5 eV": 0.17}, "shares_at_the_fermi_level_percent": {"Sb 5p": 58, "Ba 5d": 37, "Sb 5s": 3, "the rest": 2}, "states_at_the_fermi_level_per_eV_per_atom_of_its_element": {"Ba 5d": 0.19, "Sb 5s": 0.008, "Sb 5p": 0.15}}, "ground_state": {"method": "r²SCAN+rVV10", "program": "our DFT code", "energy_above_hull_meV_per_atom": 5, "magnetic_order": "none"}, "notes_on_the_results": {"notes": ["Within 1.5 eV of the Fermi level the density of states, per eV and atom and averaged over about 0.1 eV, is highest (1.04) at −1.35 eV. It stays above half of that from −2.73 to −0.78 eV, which reaches beyond those 1.5 eV. Within 1.5 eV of the Fermi level it is lowest (0.052) at +0.10 eV.", "The remaining notes are on the crystal's structure and ground state.", "The ground state's bands, in r²SCAN+rVV10, touch or overlap only slightly, and that functional can close a real gap."]}, "run_times": {"this_property": ["Our DFT code, r²SCAN+rVV10 single point with density of states, 2 runs (8 atoms, 147 k-points, 1,350-point k-mesh for the density of states): 24 to 27 s each on 16 vCPUs (Intel Xeon).", "Of these, the runs added for the analysis of the shells (methods run: r²SCAN+rVV10) used 7.2 vCPU-minutes.", "Of these, the runs added for the analysis of the Fermi level (methods run: r²SCAN+rVV10) used 6.4 vCPU-minutes.", "A calculation may also rest on runs that weren't added for it."]}}